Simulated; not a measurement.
{"series": "The Al vacancy on Ru2Al3 (Os2Al3 type)", "what_changes": "the face", "about": "These values are gathered from the members' own records, and the series may have further members that aren't given here. A pair of members is compared in the methods that have both. The methods disagree on it if two put it in opposite orders, each by more than any stated margin, and it's otherwise too close to tell if one is within that margin. Signs are counted likewise. A percentage is null where the mean size is within the margin. Agreement between methods doesn't show that they're right.", "quantities": [{"quantity": "its migration barrier in the easiest direction, in eV", "methods_and_checks": ["Plane-wave DFT, on the structures of each member's meta-GGA, which began from a learned potential's search. PBEsol and RPBE are single points. A migration barrier is the highest saddle of the lowest route found on which the defect advances without end, over the lowest form that has the same atoms, which needn't lie on that route. The faces are bare and relaxed, and are ideal cuts unless a note says otherwise. A plane's energy here is the mean of an ideal cut's two sides, so a single face of another plane can be lower. This method missed its lab check. The main method differed from 11 measured barriers of a metal's own adatom, on faces of Al, Cu, Ir, Rh and W, by 22% on average (9 too high), and gave no value for 1 more. Our limit for passing is 20%. Vacancies, formation energies and compounds' faces are unchecked."], "members": [{"member": "(001)", "note": "Its cell has 112 sites.", "r²SCAN": 1.52, "PBEsol": 1.42, "RPBE": 1.33}, {"member": "(101)"}, {"member": "(103)"}, {"member": "(110)", "note": "Its cell has 125 sites. In r²SCAN the Al vacancy on (110) rests at 0 K as Ru vacancy and Ru on Al's site, which is 0.21 eV lower, and its barrier counts from there. From the route's own lowest form its barrier is 0.45 eV in r²SCAN. In r²SCAN the Al adatom on (110) forms for under 0.15 eV, so in equilibrium this face wouldn't stay as it was cut.", "r²SCAN": 0.66, "PBEsol": 0.79, "RPBE": 0.59}, {"member": "(112)", "note": "Its cell has 92 sites. From the route's own lowest form its barrier is 0.39 eV in r²SCAN. In r²SCAN the Al adatom on (112) forms for under 0.15 eV, so in equilibrium this face wouldn't stay as it was cut. In r²SCAN the Ru vacancy on (112) forms for under 0.15 eV, so in equilibrium this face wouldn't stay as it was cut.", "r²SCAN": 1.13, "PBEsol": 0.96, "RPBE": 1.0}]}, {"quantity": "its activation energy in the easiest direction, with its effective formation from the bulk at the exact composition, in eV", "methods_and_checks": ["Plane-wave DFT, on the structures of each member's meta-GGA, which began from a learned potential's search. PBEsol and RPBE are single points. A migration barrier is the highest saddle of the lowest route found on which the defect advances without end, over the lowest form that has the same atoms, which needn't lie on that route. The faces are bare and relaxed, and are ideal cuts unless a note says otherwise. A plane's energy here is the mean of an ideal cut's two sides, so a single face of another plane can be lower. This method missed its lab check. The main method differed from 11 measured barriers of a metal's own adatom, on faces of Al, Cu, Ir, Rh and W, by 22% on average (9 too high), and gave no value for 1 more. Our limit for passing is 20%. Vacancies, formation energies and compounds' faces are unchecked."], "members": [{"member": "(001)", "note": "Its cell has 112 sites. Among the single defects, which set the chemical potentials: The search found other magnetic states, lower by up to 0.53 eV in r²SCAN, 0.19 eV in PBEsol and 0.26 eV in RPBE. Their energies are used, but their structures weren't relaxed again. r²SCAN tends to overstate metals' magnetism.", "r²SCAN": 3.38, "PBEsol": 3.22, "RPBE": 2.87}, {"member": "(101)"}, {"member": "(103)"}, {"member": "(110)", "note": "Its cell has 125 sites. In r²SCAN the Al vacancy on (110) rests at 0 K as Ru vacancy and Ru on Al's site, which is 0.21 eV lower, and its barrier counts from there. From the route's own lowest form its barrier is 0.45 eV in r²SCAN. In r²SCAN the Al adatom on (110) forms for under 0.15 eV, so in equilibrium this face wouldn't stay as it was cut. Among the single defects, which set the chemical potentials: The search found other magnetic states, lower by up to 0.53 eV in r²SCAN, 0.19 eV in PBEsol and 0.26 eV in RPBE. Their energies are used, but their structures weren't relaxed again. r²SCAN tends to overstate metals' magnetism.", "r²SCAN": 2.47, "PBEsol": 2.39, "RPBE": 2.16}, {"member": "(112)", "note": "Its cell has 92 sites. From the route's own lowest form its barrier is 0.39 eV in r²SCAN. In r²SCAN the Al adatom on (112) forms for under 0.15 eV, so in equilibrium this face wouldn't stay as it was cut. In r²SCAN the Ru vacancy on (112) forms for under 0.15 eV, so in equilibrium this face wouldn't stay as it was cut. Among the single defects, which set the chemical potentials: The search found other magnetic states, lower by up to 0.53 eV in r²SCAN, 0.19 eV in PBEsol and 0.26 eV in RPBE. Their energies are used, but their structures weren't relaxed again. r²SCAN tends to overstate metals' magnetism.", "r²SCAN": 2.13, "PBEsol": 2.12, "RPBE": 1.87}]}]}